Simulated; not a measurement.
{"formula": "InAl3Sb4", "space_group": "P-43m", "property": "point defect", "of": {"defect": "Al vacancy"}, "method": {"name": "HSE06 supercell at one k-point, with the atoms held where r²SCAN+rVV10 left them after a search in PBEsol, and corrected for its size", "program": "VASP 6.6.1, with our DFT code for the band gap and the permittivities, and pydefect 0.10.1 for the correction", "known_error": "This sort of defect wasn't checked systematically, but donors' levels deeper than 0.1 eV were 0.3 eV from measured ones on average, and anion vacancies' 0.5 eV."}, "notes": ["Charges from +3 to −3 were calculated, in a supercell of 48 atoms whose images lie 10.8 Å apart. There, at one mean-value k-point, away from Γ, VASP relaxed 32 defect structures with PBEsol, and then, with r²SCAN+rVV10, the best at each charge that the defect held. A relaxation stops, often at its first step in the second functional, once it is predicted to gain under 4 meV more in the first or 8 meV in the second, and that gain is counted. One that runs out of steps may have up to 50 meV left. The size correction (after Kumagai and Oba) uses a static permittivity of 12.5.", "The remaining notes are on the crystal's structure and ground state.", "Without spin–orbit coupling, a narrow gap in r²SCAN+rVV10 of a compound of Sb, Te, Hg or Tl can be too wide as well as too narrow.", "With spin–orbit coupling a gap in r²SCAN+rVV10 is usually too narrow, so it needn't be nearer the real one than the gap without."], "caution": "Some of these results are doubtful; see the notes after them.", "structure": {"cell": {"a": 6.245}, "sites": [["In", "1a", 0, 0, 0], ["Al", "3c", 0, 0.5, 0.5], ["Sb", "4e", 0.2582, 0.2582, 0.2582]], "relaxed_in": "r²SCAN+rVV10", "starting_structure": "an ordered model of a disordered alloy, made by putting other elements into a structure from the Materials Project or the Crystallography Open Database and relaxing it with the learned potential PET-OMat"}, "values": {"host_band_gap_eV": 1.51, "stable_charges": [3, 1, -1, -2, -3], "transition_levels": [{"charges": "+3/+1", "above_valence_band_eV": 0.12, "below_conduction_band_eV": 1.39}, {"charges": "+1/-1", "above_valence_band_eV": 0.44, "below_conduction_band_eV": 1.06}, {"charges": "-1/-2", "above_valence_band_eV": 0.73, "below_conduction_band_eV": 0.77}, {"charges": "-2/-3", "above_valence_band_eV": 0.88, "below_conduction_band_eV": 0.62}]}, "ground_state": {"method": "r²SCAN+rVV10", "program": "our DFT code", "energy_above_hull_meV_per_atom": 6, "magnetic_order": "none"}, "notes_on_the_results": {"notes": ["VASP then ran HSE06 on seven of the defect's structures and on the perfect cell, with the atoms held. Those are the states that were stable in r²SCAN or might become so, and the hybrid hasn't tested any other charge. The valence-band top is the perfect cell's highest level, moved by r²SCAN's step from its k-point to the true top, and the gap of 1.5 eV is HSE06's by our DFT code. These values leave out spin–orbit coupling, which narrows the ground state's gap by 0.21 eV.", "A hybrid can put a charge's structures and spins in another order than r²SCAN+rVV10 does, and tends to favour bonds between anions. So any other one that r²SCAN+rVV10 had relaxed was to be repeated too, if by r²SCAN+rVV10's differences of energy it would come within 0.2 eV of being stable in HSE06, or within 0.8 eV where it has more such bonds than r²SCAN+rVV10's choice. That added two runs, at a charge of 0 and −1, but none of them changes the stable states.", "As the Fermi level rises through the gap, the defect's charge goes from +3 to +1, then −1, then −2, then −3. (+3/+1) lies 0.12 eV above the valence-band top and 1.39 eV below the conduction-band bottom. It takes more than one electron at once (negative U), and there the charge +2 lies 0.27 eV higher. (+1/−1) lies 0.44 eV above the valence-band top and 1.06 eV below the conduction-band bottom. It takes more than one electron at once (negative U), and there the charge 0 lies 0.24 eV higher. (−1/−2) lies 0.73 eV above the valence-band top and 0.77 eV below the conduction-band bottom. (−2/−3) lies 0.88 eV above the valence-band top and 0.62 eV below the conduction-band bottom.", "Counting from the valence-band top, the study from r²SCAN+rVV10's energies, in the same gap, has (+1/−1) at 0.28 eV; (−1/−2) at 0.69 eV; (−2/−3) at 0.87 eV. Not all of that study's levels are settled.", "At a charge of −3, its 4 nearest Sb (at first 2.68 Å away) move about 0.25 Å inwards. At a charge of −2, with one unpaired electron and 65% of the atoms' spin on four Sb, its 4 nearest Sb (at first 2.68 Å away) move about 0.25 Å inwards. At a charge of −1, with two unpaired electrons and 66% of the atoms' spin on four Sb, its 4 nearest Sb (at first 2.68 Å away) move about 0.25 Å inwards. At a charge of +1, one Sb atom nearby moves 2.4 Å, into the empty site, and then has 3 Sb at 2.86 to 2.88 Å. At a charge of +3, one Sb atom nearby moves 2.3 Å, into the empty site, and then has 3 Sb at 2.86 Å.", "At a charge of −1 or above, the vacancy's holes can bond the anions around it in many ways. So further starting structures brought those anions together, or moved one towards the empty site. The most promising new structures, if any, were also relaxed in r²SCAN+rVV10, and count where it finds them clearly lower. A still lower one isn't ruled out. That near the valence-band top, and at so high a charge, (+3/+1) may not lie in the gap at all, given the error of the correction for the cell's size.", "Each charge's spin was chosen at a k-point that splits degenerate levels, and in PBEsol unless another came close there, so a higher one may be the true one. At a charge of +1 and +3 it has in effect become Sb on Al's site beside a vacancy of Sb. No barrier to that change was calculated, so a plain vacancy may persist, with other levels. Only the nearest neighbours are listed, so longer bonds may be left out.", "The charge −2 is stable by only 0.08 eV, which is within this method's error, so it may not be stable at all."]}, "run_times": {"this_property": ["Our DFT code, r²SCAN single point, 2 runs (8 atoms): 6 s (54 k-points) and 9 s (256 k-points) on 4 vCPUs (AMD EPYC).", "Our DFT code, r²SCAN single point with band energies, 3 runs (8 atoms): from 7 s (54 k-points, bands at 19 k-points) to 7 s (5×5×5 k-mesh, bands at 4 k-points) on 4 vCPUs (AMD EPYC), summing to 21 s.", "Our DFT code, HSE06 single point (8 atoms, 54 k-points): 21 s on 16 vCPUs (AMD EPYC).", "Our DFT code, r²SCAN DFPT Γ-point phonons, permittivity and Born charges with their ground state (8 atoms, 5×5×5 k-mesh, 7×7×7 k-mesh for the density and further k-points of its own for the field's response): 38 s on 16 vCPUs (AMD EPYC).", "pydefect, finite-size charge corrections, 43 runs: 2 to 3 s each on 4 vCPUs (AMD EPYC), summing to 91 s.", "Its runs, timed or not, include those on the perfect crystal, and the semilocal search for the defect's structures."]}}